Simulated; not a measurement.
{"material": "P4/nmm LaOBr(001) on Fm-3m Ni(110)", "what": "A dielectric film's permittivity, and the inverse capacitance of its ideal interface, calculated in r²SCAN+rVV10", "check_against_measurements": "The interface capacitance from this method failed its check against measurements, so it is only an ideal, abrupt interface's and shouldn't be taken for a real device's. On six measured capacitors it did worse than guessing, being about 60 m²/F too low for two of amorphous Al₂O₃, for which sapphire stood in, and from 7 too low to 9 too high for the others. The permittivities were far better than guessing, but also missed the bars that were set beforehand: the static one through a few crystals with soft modes, and the electronic one narrowly.", "cell": {"method": "Both lattices are from r²SCAN+rVV10 in VASP, and the electrode is strained to fit the film. This is the pair's smallest fit, whose faces needn't be those that would grow. The learned potential PET-MAD, with D3's dispersion, relaxed 32 placings and chose the endings and how the two lie. The potential has no spin, so it held the electrode rigid, with stand-ins for any Fe or Co. r²SCAN+rVV10 in our DFT code then relaxed the stack to 0.01 eV/Å, within any symmetry that it nearly had, and with the electrode's last 3 Å held where that potential left it. In DFT the electrode started as a ferromagnet. It wasn't searched for unstable modes, and nothing tests whether the two would react.", "film": {"bulk_lattice_lengths_A": [4.143, 4.143, 7.401], "atoms": 90, "thickness_between_outer_atoms_A": 35.1, "plane_at_the_interface_before_relaxing": "3 Br"}, "electrode": {"bulk_lattice_lengths_A": [3.469, 3.469, 3.469], "atoms": 48, "thickness_between_outer_atoms_A": 8.5, "plane_at_the_interface_before_relaxing": "6 Ni", "strain_in_the_plane": "+3.4% and −2.5%"}, "shortest_distance_across": "2.49 Å, from the electrode's Ni to the film's Br"}, "definitions": "The permittivity is along the film's normal. For a film of thickness t, 1/C per area is t/(ε ε₀) plus this one interface's inverse capacitance, and a capacitor's other interface adds its own. t counts from where the film would begin if all its atoms had the density of its middle, and each Å by which that plane is moved into the film adds 11.29/ε m²/F. A negative value only means that the film acts thinner than t. The added oxide thickness is the same quantity in Å of SiO₂. The electrode's imperfect screening is included. A small part of that, the Fermi level's rise within its bands, was worked out from its levels outside the program. Here t counts from 1.16 Å above the electrode's highest atom. Our DFT code's own output counts t from the input's dielectric_boundary, midway between the two sides, and lacks that small part, so it prints another value.", "with_relaxed_ions": {"method": "r²SCAN+rVV10, on 6×2 k-points with 0.15 eV of Gaussian smearing. A charged sheet over the film draws in 3×10¹² electrons per cm², and the values come from a straight line through the potential's change in the film. The ions relax in its field, at 0 K, with the film free along its normal and in shear but clamped in its plane. Constant forces cancel those that the first relaxation left.", "program": "Our DFT code (PAW, 500 eV)", "known_error": "The permittivity was a median of 4% from measurements at room temperature, on 39 crystals, but four of the five measured above 30 came out 18 to 110% too high. The inverse capacitance failed its check, and in trials on about 40 stacks a thicker film, a tighter relaxation or an electrode's finer k-mesh moved it by up to 0.8 m²/F, but for one that then fell into another structure. Along one direction, this crystal's permittivity was 37% too high in a stack and 23% in the bulk.", "moment_of_the_cell_bohr_magnetons": 37.1, "errors_from_the_lines_bend_and_any_leak_alone": {"permittivity": 0.04, "inverse_capacitance_m2_per_F": 0.06}, "static_permittivity": 11.1, "inverse_interface_capacitance_m2_per_F": -0.5, "added_oxide_thickness_A": -0.2}, "with_frozen_ions": {"method": "r²SCAN+rVV10, on 6×2 k-points with 0.15 eV of Gaussian smearing. A charged sheet over the film draws in 3×10¹² electrons per cm², and the values come from a straight line through the potential's change in the film. The ions are frozen.", "program": "Our DFT code (PAW, 500 eV)", "known_error": "The permittivity was 5% too high on average, against 36 measured crystals. This inverse capacitance wasn't compared with measurements. A k-mesh twice as fine moved it by up to 0.3 m²/F on ten electrodes. VASP repeated it within 0.5 on five of the six stacks that had a value in both codes.", "moment_of_the_cell_bohr_magnetons": 37.1, "errors_from_the_lines_bend_and_any_leak_alone": {"permittivity": 0.002, "inverse_capacitance_m2_per_F": 0.03}, "electronic_permittivity": 4.27, "inverse_interface_capacitance_m2_per_F": -1.5, "added_oxide_thickness_A": -0.5}, "bulk_crystal": {"method": "The dielectric response of the film's bulk crystal in r²SCAN+rVV10, along the film's normal, at 0 K and in a fixed cell", "program": "our DFT code", "known_error": "Against measurements, the electronic value was 5% too high on average (41 crystals). The static one was a median of 5% off (43), but up to 60% too high where a mode is soft, and over three times too high in rutile.", "pressure_at_this_lattice_GPa": 0.1, "static_permittivity": 11.1, "electronic_permittivity": 4.27}, "structure": {"about": "As relaxed above. The first 90 atoms are the film's.", "cell_in_the_plane_A": [[4.143, 0.0], [0.0, 12.43]], "symbols": "Br La O O La Br Br La O O La Br Br La O O La Br Br La O O La Br Br La O O La Br Br La O O La Br Br La O O La Br Br La O O La Br Br La O O La Br Br La O O La Br Br La O O La Br Br La O O La Br Br La O O La Br Br La O O La Br Br La O O La Br Ni Ni Ni Ni Ni Ni Ni Ni Ni Ni Ni Ni Ni Ni Ni Ni Ni Ni Ni Ni Ni Ni Ni Ni Ni Ni Ni Ni Ni Ni Ni Ni Ni Ni Ni Ni Ni Ni Ni Ni Ni Ni Ni Ni Ni Ni Ni Ni", "positions_A": "2.07 0.00 51.83; 0.00 2.07 50.24; 0.00 0.00 49.05; 2.07 2.07 49.05; 2.07 0.00 47.86; 0.00 2.07 46.36; 2.07 0.00 44.32; 0.00 2.07 42.83; 0.00 0.00 41.64; 2.07 2.07 41.64; 2.07 0.00 40.44; 0.00 2.07 38.95; 2.07 0.00 36.91; 0.00 2.07 35.42; 0.00 0.00 34.22; 2.07 2.07 34.22; 2.07 0.00 33.03; 0.00 2.07 31.53; 2.07 0.00 29.50; 0.00 2.07 28.01; 0.00 0.00 26.81; 2.07 2.07 26.82; 2.07 0.00 25.62; 0.00 2.07 24.13; 2.07 0.02 22.07; 0.00 2.07 20.56; 0.01 12.43 19.36; 2.07 2.07 19.36; 2.08 12.41 18.18; 0.00 2.07 16.70; 2.07 4.14 51.83; 0.00 6.21 50.24; 0.00 4.14 49.05; 2.07 6.21 49.05; 2.07 4.14 47.86; 0.00 6.21 46.36; 2.07 4.14 44.32; 0.00 6.21 42.83; 0.00 4.14 41.64; 2.07 6.21 41.64; 2.07 4.14 40.44; 0.00 6.21 38.95; 2.07 4.14 36.91; 0.00 6.21 35.42; 0.00 4.14 34.22; 2.07 6.21 34.22; 2.07 4.14 33.03; 0.00 6.22 31.54; 2.07 4.15 29.50; 0.00 6.22 28.00; 0.00 4.14 26.81; 2.07 6.22 26.81; 2.07 4.14 25.62; 0.00 6.20 24.12; 2.07 4.12 22.07; 4.14 6.21 20.61; -0.01 4.14 19.36; 2.06 6.20 19.42; 2.06 4.16 18.18; 4.09 6.30 16.75; 2.07 8.29 51.83; 0.00 10.36 50.24; 0.00 8.29 49.05; 2.07 10.36 49.05; 2.07 8.29 47.86; 0.00 10.36 46.36; 2.07 8.29 44.32; 0.00 10.36 42.83; 0.00 8.29 41.64; 2.07 10.36 41.64; 2.07 8.29 40.44; 0.00 10.36 38.95; 2.07 8.29 36.91; 0.00 10.36 35.42; 0.00 8.29 34.22; 2.07 10.36 34.22; 2.07 8.29 33.03; 0.00 10.36 31.54; 2.07 8.29 29.49; 0.00 10.36 28.00; 0.00 8.29 26.80; 2.07 10.36 26.81; 2.07 8.29 25.61; 0.00 10.37 24.12; 2.07 8.29 22.11; 0.01 10.37 20.61; 0.00 8.29 19.46; 2.08 10.37 19.42; 2.07 8.29 18.24; 0.05 10.27 16.75; 4.14 11.39 6.00; 0.69 9.32 7.22; 4.14 11.39 8.44; 2.07 11.39 9.67; 4.15 11.40 10.87; 2.07 11.39 12.10; 4.14 11.39 13.33; 2.09 11.41 14.46; 1.38 1.04 6.00; 2.07 11.39 7.22; 1.38 1.04 8.44; 3.45 1.04 9.67; 1.38 1.04 10.88; 3.45 1.03 12.13; 1.38 1.03 13.34; 3.45 1.03 14.51; 4.14 5.18 6.00; 0.69 3.11 7.22; 4.14 5.18 8.44; 2.07 5.18 9.67; 4.14 5.18 10.87; 2.07 5.19 12.10; 4.14 5.18 13.33; 2.06 5.16 14.46; 2.76 3.11 6.00; 3.45 1.04 7.22; 2.76 3.11 8.44; 0.69 3.11 9.67; 2.76 3.10 10.88; 0.69 3.11 12.13; 2.76 3.11 13.34; 0.69 3.11 14.51; 1.38 7.25 6.00; 2.07 5.18 7.22; 1.38 7.25 8.44; 3.45 7.25 9.67; 1.38 7.26 10.89; 3.45 7.25 12.14; 1.38 7.26 13.36; 3.45 7.22 14.53; 2.76 9.32 6.00; 3.45 7.25 7.22; 2.76 9.32 8.44; 0.69 9.32 9.67; 2.76 9.31 10.89; 0.69 9.32 12.14; 2.77 9.32 13.36; 0.70 9.35 14.53"}, "run_times": ["structure search with the learned potential PET-MAD and D3 (138 atoms): 121 s on 16 vCPUs (Intel Xeon).", "r²SCAN+rVV10 relaxation of the stack in our DFT code (138 atoms): 1,147 s on 32 vCPUs (AMD EPYC).", "r²SCAN+rVV10 gating of the stack with frozen ions in our DFT code (138 atoms): 1,707 s on 32 vCPUs (AMD EPYC).", "r²SCAN+rVV10 gating of the stack with relaxed ions in our DFT code (138 atoms): 4,275 s on 60 vCPUs (Intel Xeon).", "r²SCAN+rVV10 dielectric response of the bulk crystal in our DFT code (6 atoms): 66 s on 16 vCPUs (Intel Xeon)."]}